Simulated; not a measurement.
{"formula": "BaPb2HgF8", "space_group": "Pmmm", "property": "orbital make-up of the electronic states", "method": {"name": "r²SCAN, with Löwdin's projections of the states", "program": "our DFT code", "known_error": "In our tests on 61 crystals, our DFT code and VASP agreed within 0.05 eV on a centre and 1 point on a share nine times in ten, but another choice of orbitals often changes a share by 10 to 60% of itself, and typically moves a centre by 0.1 eV, or by 0.3 for an early metal's d and 0.7 for a metal's p."}, "notes": ["Our DFT code projects the states on free atoms' orbitals, made orthogonal by Löwdin's method, and our own script averages over energy, so counts and shares are approximate.", "A shell's centre is the mean energy of the middle 80% of its filled states, over all its element's atoms, and its marks are the means around their 10% and 90% points. Its count includes its share of the bonds, so a formally empty shell has one too.", "What a shell has below the lowest energy that is counted, as in the 2s bands of N, O and F, is left out, so its count can be short.", "Energies are from the valence-band top, and states are counted down to −12 eV, or −17 for Ba 5p, Pb 6s and Hg 5d. A shell may have gaps between its marks, so its centre is a mean and needn't be a level. Weight in a distant band can pull a mark far out, and the centre too.", "The shares of the highest filled and the lowest empty state are means over any states that are degenerate with them. Those within 0.3 eV can differ, since a flatter band nearby can outweigh that state.", "The empty d shell of Ba is projected on for the shares, and not for the counts.", "The d shell of Ba is wide enough to take in part of the neighbours' states, so its weight in the filled states can be too high.", "These states are calculated without spin–orbit coupling, which would split Ba 5p, Hg 5d and Pb 6p.", "The remaining notes are on the crystal's structure and ground state.", "Without spin–orbit coupling, the gap in r²SCAN of a halide of Tl or Pb is typically about 10% too narrow."], "caution": "Some of these results are doubtful; see the notes after them.", "structure": {"cell": {"a": 4.212, "b": 5.879, "c": 8.276}, "sites": [["Ba", "1a", 0, 0, 0], ["Pb", "2t", 0.5, 0.5, 0.2644], ["Hg", "1c", 0, 0, 0.5], ["F", "2o", 0.5, 0.262, 0], ["F", "2p", 0.5, 0.2368, 0.5], ["F", "4u", 0, 0.2479, 0.2727]], "relaxed_in": "r²SCAN", "starting_structure": "a calculated one from the Alexandria database"}, "values": {"filled_shells": {"Ba 5p": {"electrons_per_atom": 5.9, "centre_eV": -9.59, "lower_mark_eV": -9.7, "upper_mark_eV": -7.8}, "Pb 6s": {"electrons_per_atom": 1.9, "centre_eV": -4.38, "lower_mark_eV": -6.4, "upper_mark_eV": -0.2}, "Pb 6p": {"electrons_per_atom": 0.7, "centre_eV": -3.16, "lower_mark_eV": -4.3, "upper_mark_eV": -2.3}, "Hg 5d": {"electrons_per_atom": 9.9, "centre_eV": -4.17, "lower_mark_eV": -5.0, "upper_mark_eV": -1.6}, "F 2p": {"electrons_per_atom": 5.7, "centre_eV": -2.51, "lower_mark_eV": -4.4, "upper_mark_eV": -1.2}}, "shares_within_0.3_eV_of_the_valence_band_top_percent": {"F 2p": 63, "Pb 6s": 35, "Hg 5d": 1, "Ba 5d": 1, "the rest": 1}, "shares_within_0.3_eV_of_the_conduction_band_bottom_percent": {"F 2p": 20, "Pb 6p": 16, "Pb 6s": 1, "Ba 5d": 1, "the rest": 62}, "shares_of_the_highest_filled_state_percent": {"F 2p": 64, "Pb 6s": 35, "the rest": 1}, "shares_of_the_lowest_empty_state_percent": {"Pb 6p": 22, "F 2p": 17, "Ba 5d": 1, "the rest": 60}}, "ground_state": {"method": "r²SCAN", "program": "our DFT code", "energy_above_hull_meV_per_atom": 12, "magnetic_order": "none"}, "notes_on_the_results": {"notes": ["The highest energy at which Ba 5p holds most of the states is −9.41 eV, and the next band begins 2.70 eV above that.", "The rest of the states lies in shells that aren't named, such as most elements' outer s, or in no orbital, as between the atoms. At the conduction-band bottom it is so large that the named shells are a poor description. Most metals' empty p shells aren't projected on, so their neighbours' counts and shares take in part of that weight."]}, "run_times": {"this_property": ["Our DFT code, r²SCAN single point with density of states, 2 runs (12 atoms, 90 k-points, 910-point k-mesh for the density of states): 11 to 22 s each on 16 vCPUs.", "Of these, the runs added for the analysis of the shells (methods run: r²SCAN) used 5.9 vCPU-minutes.", "Of these, the runs added for the analysis of the band edges (methods run: r²SCAN) used 2.9 vCPU-minutes.", "A calculation may also rest on runs that weren't added for it."]}}